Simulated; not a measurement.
{"formula": "YbYAl6(BO3)8", "space_group": "R32", "property": "magnetic ground state among collinear orders", "method": {"name": "r²SCAN", "program": "dft", "known_error": "On compounds of Ce, Yb and the actinides in our tests, it told rightly whether a magnet has a net moment or is an antiferromagnet in 29 of 41, and gave moments to 30 of 43 that have no magnetic order. Its competing phases and elements may have used any of our builds. Put on one zero, their energies agreed within 0.13 meV per atom in nine of ten, but about one magnetic run in fifty ended in another state."}, "notes": ["The moments are spins alone, and a site's is that within a sphere whose radius is about 0.4 of its atom's shortest bond.", "The values with spin–orbit coupling rest on a further run, with no atom moved and the spins started along c. All the others leave it out.", "r²SCAN binds trivalent Yb too weakly, by about 0.6 eV for each Yb atom beyond its usual error, and divalent YbCl₂ by 0.4, in our tests against measurement. It also puts Yb's filled 4f levels too high, which narrows the gap of a compound of divalent Yb or closes it.", "Beside the open 4f shell of trivalent Ce, Eu or Yb, the gap in r²SCAN usually opens at the 4f levels, and was 4 to 8 times too narrow in our tests on five oxides."], "caution": "Some of these results are doubtful; see the notes after them.", "values": {"magnetic_order": "ferromagnetic", "kind_of_order_is_decided_in_this_method": false, "net_moment_μB_per_formula_unit": 1.0, "magnetisation_T": 0.033, "site_moments_μB": {"Yb": 0.94}, "with_spin_orbit": {"sizes_of_spin_moments_μB": {"Yb": 0.86}, "net_spin_moment_μB_per_formula_unit": 0.91}, "without_it_on_the_same_k_points": {"sizes_of_spin_moments_μB": {"Yb": 0.94}, "net_spin_moment_μB_per_formula_unit": 1.0}}, "structure": {"cell": {"a": 9.277, "c": 14.421}, "sites": [["Yb", "3a", 0, 0, 0], ["Y", "3b", 0, 0, 0.5], ["Al", "9d", 0.5556, 0, 0], ["Al", "9e", 0.5559, 0, 0.5], ["B", "6c", 0, 0, 0.2499], ["B", "18f", 0.0009, 0.4437, 0.7497], ["O", "18f", 0.0006, 0.5919, 0.2498], ["O", "18f", -0.0005, 0.851, 0.2501], ["O", "18f", 0.033, 0.218, 0.4061], ["O", "18f", 0.0331, 0.2152, 0.9066]], "relaxed_in": "r²SCAN", "starting_structure": "a calculated one from the Alexandria database"}, "ground_state": {"method": "r²SCAN", "program": "dft", "energy_above_hull_meV_per_atom": 0}, "notes_on_the_results": {"notes": ["The magnetic order is undecided, since the lowest states are too close to rank with confidence. One of them has opposed spins and no net moment, and the values are for another. The spins lie 7.2 Å or more apart and hardly couple, so they would be paramagnetic at all but the lowest temperatures.", "This is the lowest state found from 12 collinear starts. With the two compared states relaxed and with the full k-points, the best other state, in which the share of Yb–Yb pairs that are opposed is none at 7.19 Å and all at 7.21 Å, lies within 0.1 meV per Yb of it.", "Parallel spins gain 256 meV per Yb on leaving the crystal's symmetry, under which the electrons share a degenerate level's orbitals equally. That comes from filling some of those orbitals rather than others, together with the distortion, and mostly from the filling if the atoms hardly move.", "Spin–orbit coupling, which the search of orders leaves out, splits an f shell's levels by itself, so the real crystal may gain nothing by distorting.", "A distortion to a lower symmetry shifts atoms by up to 0.03 Å, which is averaged out in the structure that is given."]}}